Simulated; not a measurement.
{"formula": "CsRbCo2Cl6", "space_group": "C2/c", "property": "relaxed structure and formation energy", "method": {"name": "r²SCAN+U+rVV10 (U = 2.3 eV on Co)", "program": "dft", "known_error": "On oxides and halides with a U in our tests, it missed measured formation enthalpies by 0.03 eV per atom and volumes by 2% on average. Its competing phases and elements may have used any of our builds. Put on one zero, their energies agreed within 0.13 meV per atom in nine of ten, but about one magnetic run in fifty ended in another state."}, "notes": ["A learned potential took the relaxation's first steps, and DFT finished it. No distortion of lower symmetry was looked for, except any that an order of spins or orbitals brings, so the crystal may be unstable against one.", "The hull is built from a list of measured and predicted phases of these elements, in the same method. Most of those were relaxed by a learned potential and then loosely by DFT, which in a few left the potential's cell as it was.", "The energies of the metals with a U, and of O₂, F₂ and Cl₂, each have a shift that is fitted to measured formation enthalpies.", "A label such as Cl1 counts that element's sites, in the structure's order.", "The formation energy is relative to bcc Cs, bcc Rb, Co's fitted energy and Cl₂'s fitted energy.", "Our list of phases has no other structure of this formula, so none was compared.", "In our tests on five chlorides and bromides, the gap in r²SCAN with a U was up to 1.5 eV too narrow.", "r²SCAN+U+rVV10 can choose the wrong magnetic order, or give one to a crystal that really has none."], "caution": "Some of these results are doubtful; see the notes after them.", "structure": {"cell": {"a": 13.811, "b": 11.367, "c": 9.113, "beta": 111.36}, "sites": [["Cs", "4e", 0, 0.1042, 0.25], ["Rb", "4e", 0, 0.6081, 0.25], ["Co", "8f", 0.248, 0.3164, 0.1477], ["Cl", "8f", 0.094, 0.3726, 0.1491], ["Cl", "8f", 0.1042, 0.1552, 0.6479], ["Cl", "8f", 0.2322, 0.1157, 0.0823]], "relaxed_in": "r²SCAN+U+rVV10 (U = 2.3 eV on Co)", "before_relaxation": {"source": "a calculated one from the Alexandria database", "space_group": "C2/c", "cell": {"a": 14.305, "b": 11.734, "c": 9.288, "beta": 111.37}, "sites": [["Cs", "4e", 0, 0.1115, 0.25], ["Rb", "4e", 0, 0.6092, 0.25], ["Co", "8f", 0.2479, 0.3172, 0.1444], ["Cl", "8f", 0.1009, 0.3708, 0.1516], ["Cl", "8f", 0.1108, 0.147, 0.6583], ["Cl", "8f", 0.239, 0.1245, 0.0857]]}}, "values": {"formation_energy_eV_per_atom": -1.517, "energy_above_hull_meV_per_atom": 75, "band_gap_eV": 3.39, "gap_is_direct": true, "least_direct_gap_eV": 3.39, "density_g_per_cm3": 2.74, "volume_Å3_per_atom": 33.31, "magnetic_order": "antiferromagnetic", "kind_of_order_is_decided_in_this_method": true, "net_moment_μB_per_formula_unit": 0.0, "dimensions_of_bonding": 3, "is_polar": false, "nearest_neighbours_Å": {"Co–Cl": 2.22, "Rb–Cl": 3.25, "Cs–Cl": 3.43}, "neighbours": {"Cs": "10 Cl (6 at 3.43 to 3.56 and 4 at 4.03 to 4.32 Å)", "Rb": "8 Cl at 3.25 to 3.45 Å [RbCl₈ cube]", "Co": "4 Cl at 2.22 to 2.35 Å [CoCl₄ tetrahedron, angles 97 to 123°]", "Cl1": "1 Co at 2.22 Å, 2 Rb at 3.25 and 3.39 Å and 1 Cs at 3.56 Å", "Cl2": "1 Co at 2.23 Å, 1 Rb at 3.34 Å and 2 Cs at 3.43 and 3.55 Å", "Cl3": "2 Co at 2.34 and 2.35 Å (83° apart), 1 Rb at 3.45 Å and 2 Cs at 4.03 and 4.32 Å"}, "shortest_distances_of_other_pairs_Å": {"Co–Co": 3.1}, "lowest_mixture_of_other_formulas": [{"formula": "CsCoCl3", "space_group": "P6_3/mmc", "share_of_atoms": 0.5, "formation_energy_eV_per_atom": -1.615, "structure_is_from": "the Materials Project"}, {"formula": "RbCoCl3", "space_group": "P6_3/mmc", "share_of_atoms": 0.5, "formation_energy_eV_per_atom": -1.568, "structure_is_from": "the Materials Project"}], "energy_above_that_mixture_meV_per_atom": 75}, "notes_on_the_results": {"notes": ["Through its 4 Cl, Co shares an edge with 1 Co. That count leaves out Cs and Rb.", "Occupations of the d shells' natural orbitals, out of 1 for each spin, with U = 2.3 eV on Co: Co, majority 1.00 × 4, 0.99 and minority 0.99 × 2, 0.12 × 2, 0.09.", "The electrons with a U may settle in several states, and this is the lowest that a search found in this cell.", "The band gap is direct, at the zone-boundary point k = (1, 0, 0). Here k is in the reciprocal axes of the conventional cell."]}, "run_times": {"relaxation_and_ground_state": ["The learned potential PET-OMat, first guess at the structure, which DFT may not use (20 atoms): 10 s on 4 vCPUs (AMD EPYC).", "r²SCAN+U+rVV10 single point, 20 runs (spin-polarised): from 8 s (20 atoms, 18 k-points, light settings) to 48 s (40 atoms, 12 k-points, light settings) on 16 vCPUs, summing to 6.9 min.", "r²SCAN+U+rVV10 single point, 3 runs (20 atoms, light settings): from 10 s (18 k-points) to 36 s (9 k-points, spin-polarised) on 4 vCPUs, summing to 71 s.", "r²SCAN+U+rVV10 search for the lowest filling of the orbitals, 2 runs (20 atoms, spin-polarised, light settings): 58 s (9 k-points) and 2.3 min (6 k-points) on 4 vCPUs (AMD EPYC).", "r²SCAN+U+rVV10 relaxation (20 atoms, 18 k-points, spin-polarised, 7 steps): 32 s on 16 vCPUs (Intel Xeon).", "r²SCAN+U+rVV10 single point with band energies, 3 runs (20 atoms, 60 k-points, spin-polarised): from 65 s (bands at 17 k-points) to 1.8 min (bands at 19 k-points) on 16 vCPUs (Intel Xeon), summing to 4.6 min.", "Together these used 3.5 vCPU-hours."]}}